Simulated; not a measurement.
{"formula": "LiZnF3", "space_group": "R3c", "property": "Bader charges", "method": {"name": "r²SCAN, with Bader's analysis of the density", "program": "our DFT code", "known_error": "In our tests on over 100 crystals, our DFT code's and VASP's mean charges of an element differed by 0.01 e in the median, and by about 0.3 e at most, in perchlorates, where our DFT code's match a calculation with all the electrons."}, "notes": ["A Bader charge is not an oxidation state: in a salt it's usually smaller, and in an alloy it also counts how the atoms share the space.", "Our own script averages the atoms' charges, and gives any maximum of the density on a bond between two like atoms of a non-metal or metalloid to those atoms.", "The remaining notes are on the crystal's structure and ground state.", "The gap of a halide in r²SCAN is typically 25 to 35% too narrow, by our tests."], "structure": {"cell": {"a": 5.065, "c": 13.77}, "sites": [["Li", "6a", 0, 0, 0], ["Zn", "6a", 0, 0, 0.2069], ["F", "18b", 0.0021, 0.3092, 0.1071]], "relaxed_in": "r²SCAN", "starting_structure": "a calculated one, made by putting other elements into a structure from the Materials Project or the Crystallography Open Database and relaxing it with the learned potential PET-OMat"}, "values": {"mean_charges_e": {"Li": 0.92, "Zn": 1.51, "F": -0.81}, "mean_basin_volumes_Å3": {"Li": 2.9, "Zn": 8.6, "F": 13.2}}, "ground_state": {"method": "r²SCAN", "program": "our DFT code", "energy_above_hull_meV_per_atom": 6, "magnetic_order": "none"}, "run_times": {"this_property": ["Our DFT code, r²SCAN single point with Bader charges (10 atoms, 432 k-points): 16 s on 4 vCPUs (Intel Xeon)."]}}